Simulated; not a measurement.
{"formula": "Cu3Co3S8", "space_group": "R-3m", "property": "electric field gradients and quadrupole couplings", "method": {"name": "r²SCAN", "program": "dft", "known_error": "In our tests on 74 crystals, 83 quadrupole couplings of various elements lay typically 10% from the measured ones, and within 25% four times in five, though small ones can be far off."}, "notes": ["The gradients are for atoms at rest. Vzz is the tensor's principal value of largest size. A coupling is the size of eQVzz/h, for the isotope's tabulated quadrupole moment Q (Stone, IAEA, INDC(NDS)-0833, 2021). A site's number counts its element's sites in the structure's order."], "caution": "Some of these results are doubtful; see the notes after them.", "structure": {"cell": {"a": 6.663, "c": 16.763}, "sites": [["Cu", "3a", 0, 0, 0], ["Cu", "6c", 0, 0, 0.3736], ["Co", "9d", 0.5, 0, 0.5], ["S", "6c", 0, 0, 0.2378], ["S", "18h", 0.1533, 0.8467, 0.0911]], "relaxed_in": "r²SCAN", "starting_structure": "a calculated one from the Alexandria database"}, "values": {"sites": {"Cu1": {"Vzz_1e21_V_per_m2": -1.68, "asymmetry": 0.0, "Vzz_axis": "along c", "isotope": "63Cu", "quadrupole_coupling_size_MHz": 8.96, "highest_NQR_line_MHz": 4.48}, "Cu2": {"Vzz_1e21_V_per_m2": -1.41, "asymmetry": 0.0, "Vzz_axis": "along c (towards a neighbouring S)", "isotope": "63Cu", "quadrupole_coupling_size_MHz": 7.52, "highest_NQR_line_MHz": 3.76}, "Co": {"Vzz_1e21_V_per_m2": -2.35, "asymmetry": 0.53, "isotope": "59Co", "quadrupole_coupling_size_MHz": 23.8, "highest_NQR_line_MHz": 4.96}, "S1": {"Vzz_1e21_V_per_m2": -0.27, "asymmetry": 0.0, "isotope": "33S", "quadrupole_coupling_size_MHz": 0.459, "highest_NQR_line_MHz": 0.229}, "S2": {"Vzz_1e21_V_per_m2": 3.66, "asymmetry": 0.28, "isotope": "33S", "quadrupole_coupling_size_MHz": 6.15, "highest_NQR_line_MHz": 3.11}}}, "ground_state": {"method": "r²SCAN", "program": "dft", "energy_above_hull_meV_per_atom": 35, "magnetic_order": "none"}, "notes_on_the_results": {"notes": ["By Löwdin's projections, Cu1's d orbitals hold 9.46 electrons, and dxy + dx²−y² − (dxz + dyz)/2 − dz² is +0.01, with z along the axis of Vzz; Cu2's d orbitals hold 9.64 electrons, and dxy + dx²−y² − (dxz + dyz)/2 − dz² is +0.01, with z along the axis of Vzz. These counts move charge from anions to cations, so they compare only between sites with like neighbours, and to about 0.03 electron. A positive imbalance makes Vzz more positive, but uneven p orbitals, which aren't counted, often outweigh it.", "At Co, S1 and S2, a coarser mesh of k-points may change the gradient by up to a quarter, or by 0.04 × 10²¹ V/m² where it is small."]}, "run_times": {"this_property": ["r²SCAN single point with electric field gradients (14 atoms, 1,024 k-points): 12 s on 16 vCPUs (AMD EPYC).", "r²SCAN single point with electric field gradients (14 atoms, 432 k-points): 25 s on 4 vCPUs (AMD EPYC).", "r²SCAN single point (14 atoms, 432 k-points): 27 s on 4 vCPUs (AMD EPYC).", "Together these used 6.7 vCPU-minutes."]}}